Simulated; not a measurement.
{"material": "Pt₂Ge on GaN(10-10)", "family": "contacts to nitride semiconductors", "design": {"semiconductor": "GaN", "face": "(10-10)", "contact": "Pt2Ge"}, "name": "Pt₂Ge on GaN(10-10)", "semiconductor": "GaN", "semiconductor_face": "(10-10)", "contact": "Pt2Ge", "contact_structure": "Fe₂P type", "contact_space_group": "P-62m", "spin": "none, so any magnetic order is left out", "terminating_element": null, "segregated_element": null, "method": "Periodic cells of alternating semiconductor and contact, each with two interfaces and its own orientation of the contact, which takes the strain. The learned potential PET-MAD chose each cell's endings and arrangement. Our DFT code then relaxed all but the semiconductor's middle in r²SCAN (PAW, 480 eV). A barrier joins r²SCAN's Fermi level to the bulk's HSE06 band edges through the electrostatic potential in that middle, with spin–orbit coupling in the valence edge. It and the interface energy are means of the cell's two interfaces. The interface energy is against the bulk semiconductor and the strained contact, whose strain energy is the learned potential's, at the chemical potentials given, which are in the middle of any range that is left free, and against the pure element for any added atoms. That with no reservoir has each cell at the potentials that favour it least, of those that the two crystals allow. A relaxation has settled once its forces are under 0.12 eV/Å and the next step promises under 0.03 eV, or once they are under 0.35 eV/Å and two steps have gained under 0.03 eV.", "check_against_measurements": {"summary": "This method failed its comparison with measurements on such contacts. Against published electron barriers of 13 contacts on GaN and AlN, it was 1.16 eV off (root mean square), though studies of n-type and p-type layers differ by more than that among themselves. Within one study, the difference between two contacts was 1.00 eV off, which is worse than the 0.42 eV of predicting none. AlGaN₂, BN, most compounds and interface energies are unchecked. That comparison came before the search was made to favour stoichiometric faces, and a rerun of most of its cases was still worse than predicting none. The calculated gaps of GaN and AlN are 3.15 and 5.61 eV, against a measured 3.43 (Liu et al., MRS Proceedings) and 6.02 (Physical Review B 82, 075208, 2010). So these values are this method's, and aren't known to be a real contact's.", "properties": {}}, "notes": ["with one cell, the barrier is that of the arrangement found, and another search could give a different one", "every interface is clean and at 0 K; the search lets the outer 3 to 4 Å of each crystal mix, which for a reactive metal can take up most or all of the contact, as that may be only 11 Å thick", "the search is short and can miss the lowest arrangement, and the barriers have no image lowering or band bending", "the k-mesh is shifted to leave out the zone's centre, so states at a band's very edge aren't sampled; a negative barrier means that the Fermi level lies in the band, and its size is rough", "VASP supplied the band edges' small steps from the k-mesh to the true extrema, and the spin–orbit shift", "in choosing the cells, any more or less N than a stoichiometric face has was priced at whichever end of the semiconductor's range of chemical potentials favours it least"], "electron_barrier_eV": 1.32, "hole_barrier_eV": 1.83, "hse06_band_gap_eV": 3.15, "interface_energy_J_per_m2": 1.18, "interface_energy_with_no_reservoir_J_per_m2": 1.39, "values_are": "means over the cells", "cells_without_a_result": 0, "barrier_standard_error_eV": 0.27, "barrier_standard_error_is": "from the 0.27 eV by which such a contact's cells usually scatter", "chemical_potentials_against_the_elements_eV": {"Ga": -0.65, "N": -0.65, "Pt": -0.27, "Ge": -0.54}, "cells": [{"contact_face": "(10-10)", "contact_strains_percent": [-3.0, -5.0], "area_angstrom2": 66.2, "formula": "Ga64Ge23N63Pt42", "electron_barrier_eV": 1.32, "hole_barrier_eV": 1.83, "interface_energy_J_per_m2": 1.18, "k_mesh": [4, 4, 1], "largest_force_eV_per_angstrom": 0.046, "relaxation_settled": true, "thickest_mixed_layer_angstrom": 0.0, "contact_atoms": 65, "contact_atoms_over_3.6_angstrom_from_the_semiconductors": 45, "structure_from_the_learned_potential": {"lattice_angstrom": [[6.377, 0.0, 0.0], [0.0, 10.388, 0.0], [-2.846, 3.603, 38.191]], "species": ["Pt", "Ge", "Pt", "Ge", "Ge", "Pt", "Pt", "Pt", "Pt", "Pt", "Ge", "Ge", "Pt", "Pt", "Pt", "Pt", "Ge", "Ge", "Pt", "Ga", "Ga", "Ga", "Ga", "N", "N", "N", "Ga", "N", "N", "Ga", "Ga", "N", "Ga", "N", "Ga", "N", "Ga", "N", "N", "Ga", "Ga", "N", "N", "N", "Ga", "N", "Ga", "N", "Ga", "Ga", "Ga", "N", "Ga", "N", "Ga", "N", "Ga", "N", "Ga", "N", "Ga", "N", "Ga", "N", "Ga", "N", "Ga", "N", "Ga", "N", "Ga", "N", "Ga", "N", "Ga", "N", "Ga", "N", "Ga", "N", "Ga", "N", "Ga", "N", "Ga", "N", "Ga", "N", "Ga", "N", "Ga", "N", "Ga", "N", "Ga", "N", "Ga", "N", "Ga", "N", "Ga", "N", "Ga", "N", "Ga", "N", "Ga", "N", "Ga", "N", "Ga", "N", "Ga", "N", "Ga", "Ga", "Ga", "Ga", "N", "N", "N", "N", "Ga", "N", "N", "Ga", "N", "Ga", "N", "Ga", "N", "Ga", "Ga", "N", "Ga", "Ga", "N", "N", "N", "Ga", "N", "N", "Ga", "N", "Ga", "Ga", "Ge", "Ge", "Pt", "Pt", "Pt", "Pt", "Pt", "Pt", "Ge", "Ge", "Pt", "Pt", "Pt", "Pt", "Ge", "Ge", "Ge", "Pt", "Pt", "Pt", "Pt", "Pt", "Ge", "Ge", "Ge", "Pt", "Pt", "Pt", "Pt", "Pt", "Pt", "Ge", "Ge", "Ge", "Pt", "Pt", "Pt", "Pt", "Pt", "Pt", "Pt", "Pt", "Pt", "Ge", "Ge", "Ge"], "cartesian_positions_angstrom": [[4.26, 4.489, -15.487], [2.641, 0.869, -14.797], [4.396, 7.907, -15.345], [1.907, 7.876, -15.179], [1.839, 4.286, -15.28], [0.185, 6.127, -14.938], [4.848, 1.916, -14.526], [0.382, 3.636, -13.443], [0.062, 8.568, -13.503], [2.879, 9.232, -13.28], [5.014, 0.102, -12.897], [4.222, 4.543, -13.073], [1.034, 0.871, -12.836], [2.11, 5.657, -12.499], [5.804, 6.103, -12.24], [4.557, 2.393, -11.94], [2.076, 2.853, -11.861], [4.232, 7.809, -11.819], [1.622, 8.069, -11.113], [1.532, 10.39, -10.289], [4.733, 0.114, -10.154], [1.641, 5.327, -10.084], [4.87, 5.18, -10.082], [4.768, 3.245, -10.005], [4.716, 8.521, -10.099], [1.637, 3.308, -10.071], [-0.008, 7.787, -9.279], [-0.006, 0.655, -9.246], [3.107, 0.661, -9.245], [6.398, 2.608, -9.213], [3.144, 7.781, -9.17], [3.276, 5.829, -9.142], [3.19, 2.612, -9.114], [0.037, 5.828, -9.103], [-0.003, 10.386, -7.395], [-0.004, 8.432, -7.416], [3.159, 10.389, -7.388], [6.39, 3.222, -7.35], [3.165, 8.437, -7.361], [3.214, 5.189, -7.314], [0.018, 5.177, -7.3], [3.186, 3.236, -7.296], [4.771, 0.628, -6.474], [1.579, 0.634, -6.45], [4.786, 7.796, -6.455], [1.612, 5.838, -6.417], [1.574, 7.791, -6.444], [4.8, 5.84, -6.412], [4.795, 2.585, -6.427], [1.589, 2.588, -6.411], [4.782, 0.002, -4.611], [4.783, 8.435, -4.615], [4.784, 5.194, -4.583], [4.786, 3.235, -4.596], [1.592, -0.001, -4.601], [1.59, 8.433, -4.607], [1.598, 5.196, -4.584], [1.592, 3.24, -4.587], [3.188, 7.792, -3.682], [3.188, 5.836, -3.682], [3.188, 2.599, -3.682], [3.188, 0.642, -3.682], [6.377, 7.792, -3.682], [6.377, 5.836, -3.682], [6.377, 2.599, -3.682], [6.377, 0.642, -3.682], [6.377, 0.002, -1.841], [6.377, 8.433, -1.841], [6.377, 5.196, -1.841], [6.377, 3.239, -1.841], [3.188, 0.002, -1.841], [3.188, 8.433, -1.841], [3.188, 5.196, -1.841], [3.188, 3.239, -1.841], [4.783, 7.792, -0.92], [4.783, 5.836, -0.92], [4.783, 2.599, -0.92], [4.783, 0.642, -0.92], [1.594, 7.792, -0.92], [1.594, 5.836, -0.92], [1.594, 2.599, -0.92], [1.594, 0.642, -0.92], [1.594, 0.002, 0.92], [1.594, 8.433, 0.92], [1.594, 5.196, 0.92], [1.594, 3.239, 0.92], [4.783, 0.002, 0.92], [4.783, 8.433, 0.92], [4.783, 5.196, 0.92], [4.783, 3.239, 0.92], [6.377, 7.792, 1.841], [6.377, 5.836, 1.841], [6.377, 2.599, 1.841], [6.377, 0.642, 1.841], [3.188, 7.792, 1.841], [3.188, 5.836, 1.841], [3.188, 2.599, 1.841], [3.188, 0.642, 1.841], [3.188, 0.002, 3.682], [3.188, 8.433, 3.682], [3.188, 5.196, 3.682], [3.188, 3.239, 3.682], [6.377, 0.002, 3.682], [6.377, 8.433, 3.682], [6.377, 5.196, 3.682], [6.377, 3.239, 3.682], [1.6, 7.794, 4.593], [1.6, 5.838, 4.6], [1.598, 2.599, 4.601], [1.597, 0.642, 4.602], [4.776, 7.789, 4.586], [4.78, 5.834, 4.603], [4.779, 2.604, 4.603], [4.779, 0.648, 4.59], [4.77, 10.397, 6.415], [1.621, 5.196, 6.432], [4.778, 5.193, 6.439], [1.605, 10.394, 6.437], [4.757, 8.438, 6.422], [1.605, 8.435, 6.438], [1.603, 3.242, 6.448], [4.767, 3.241, 6.456], [6.361, 7.784, 7.284], [6.368, 0.661, 7.305], [0.015, 5.834, 7.315], [-0.001, 2.609, 7.347], [3.198, 0.642, 7.375], [3.188, 7.788, 7.374], [3.201, 5.83, 7.401], [3.18, 2.603, 7.398], [6.315, 8.465, 9.081], [6.318, 10.406, 9.113], [0.057, 5.186, 9.131], [6.371, 3.248, 9.19], [3.234, 10.397, 9.223], [3.212, 5.194, 9.269], [3.174, 8.449, 9.256], [3.15, 3.245, 9.27], [1.582, 0.618, 9.984], [1.509, 7.831, 10.043], [1.604, 5.903, 10.059], [4.872, 5.86, 10.069], [4.782, 7.836, 10.146], [4.802, 0.678, 10.122], [4.777, 2.622, 10.173], [1.539, 2.604, 10.199], [1.241, 0.127, 11.761], [5.42, 5.594, 11.894], [0.123, 8.38, 12.101], [1.53, 6.005, 12.213], [5.199, 0.508, 12.297], [4.971, 3.323, 12.55], [1.038, 2.351, 12.679], [4.205, 7.452, 12.926], [2.713, 4.028, 12.808], [2.034, 8.358, 13.579], [2.728, 0.324, 13.704], [2.483, 6.288, 14.923], [0.354, 4.529, 14.527], [0.261, 0.866, 14.904], [4.816, 9.655, 14.434], [5.063, 2.787, 15.129], [4.951, 6.128, 15.111], [0.187, 8.029, 15.154], [2.6, 2.769, 15.021], [4.117, 8.157, 16.527], [4.106, 0.763, 16.405], [3.856, 4.528, 16.731], [1.751, 7.791, 17.105], [1.724, 1.227, 16.959], [1.465, 4.56, 16.784], [6.415, 9.746, 17.355], [6.048, 2.904, 17.454], [6.045, 6.15, 17.527], [2.922, 9.743, 18.565], [3.421, 2.842, 18.828], [3.402, 6.226, 18.824], [5.053, 8.182, 18.901], [5.038, 0.91, 18.865], [5.02, 4.522, 19.653], [1.036, 7.79, 19.501], [1.053, 1.328, 19.386], [1.128, 4.496, 19.332], [3.779, 7.986, 20.989], [3.856, 1.134, 21.027], [3.932, 4.454, 22.084], [6.021, 9.768, 21.133], [6.115, 2.899, 21.404], [6.109, 6.092, 21.372], [2.058, 9.835, 20.94], [2.205, 2.97, 21.176], [2.244, 6.016, 21.112]]}, "structure_relaxed_in_r2scan": {"lattice_angstrom": [[6.377, 0.0, 0.0], [0.0, 10.388, 0.0], [-2.873, 3.603, 38.204]], "species": ["Pt", "Ge", "Pt", "Ge", "Ge", "Pt", "Pt", "Pt", "Pt", "Pt", "Ge", "Ge", "Pt", "Pt", "Pt", "Pt", "Ge", "Ge", "Pt", "Ga", "Ga", "Ga", "Ga", "N", "N", "N", "Ga", "N", "N", "Ga", "Ga", "N", "Ga", "N", "Ga", "N", "Ga", "N", "N", "Ga", "Ga", "N", "N", "N", "Ga", "N", "Ga", "N", "Ga", "Ga", "Ga", "N", "Ga", "N", "Ga", "N", "Ga", "N", "Ga", "N", "Ga", "N", "Ga", "N", "Ga", "N", "Ga", "N", "Ga", "N", "Ga", "N", "Ga", "N", "Ga", "N", "Ga", "N", "Ga", "N", "Ga", "N", "Ga", "N", "Ga", "N", "Ga", "N", "Ga", "N", "Ga", "N", "Ga", "N", "Ga", "N", "Ga", "N", "Ga", "N", "Ga", "N", "Ga", "N", "Ga", "N", "Ga", "N", "Ga", "N", "Ga", "N", "Ga", "N", "Ga", "Ga", "Ga", "Ga", "N", "N", "N", "N", "Ga", "N", "N", "Ga", "N", "Ga", "N", "Ga", "N", "Ga", "Ga", "N", "Ga", "Ga", "N", "N", "N", "Ga", "N", "N", "Ga", "N", "Ga", "Ga", "Ge", "Ge", "Pt", "Pt", "Pt", "Pt", "Pt", "Pt", "Ge", "Ge", "Pt", "Pt", "Pt", "Pt", "Ge", "Ge", "Ge", "Pt", "Pt", "Pt", "Pt", "Pt", "Ge", "Ge", "Ge", "Pt", "Pt", "Pt", "Pt", "Pt", "Pt", "Ge", "Ge", "Ge", "Pt", "Pt", "Pt", "Pt", "Pt", "Pt", "Pt", "Pt", "Pt", "Ge", "Ge", "Ge"], "cartesian_positions_angstrom": [[4.198, 4.528, -15.516], [2.617, 0.861, -14.853], [4.416, 7.868, -15.337], [1.933, 7.781, -15.236], [1.787, 4.264, -15.272], [0.168, 6.105, -14.927], [4.786, 1.928, -14.542], [0.309, 3.591, -13.422], [0.109, 8.582, -13.516], [2.897, 9.201, -13.361], [5.068, 0.109, -12.952], [4.132, 4.451, -13.11], [1.099, 0.837, -12.801], [2.016, 5.681, -12.492], [5.688, 6.043, -12.296], [4.496, 2.327, -11.91], [2.026, 2.899, -11.859], [4.225, 7.825, -11.837], [1.658, 8.159, -11.108], [1.536, 10.446, -10.27], [4.736, 0.142, -10.178], [1.666, 5.332, -10.081], [4.877, 5.189, -10.101], [4.768, 3.25, -10.002], [4.737, 8.54, -10.122], [1.634, 3.322, -10.052], [0.013, 7.799, -9.295], [-0.01, 0.676, -9.231], [3.111, 0.674, -9.229], [6.392, 2.625, -9.202], [3.156, 7.794, -9.18], [3.292, 5.84, -9.135], [3.193, 2.627, -9.108], [0.054, 5.84, -9.117], [-0.004, 10.392, -7.392], [0.001, 8.438, -7.42], [3.163, 10.394, -7.382], [6.39, 3.237, -7.342], [3.174, 8.443, -7.363], [3.219, 5.197, -7.315], [0.024, 5.192, -7.311], [3.186, 3.245, -7.287], [4.772, 0.635, -6.466], [1.58, 0.638, -6.444], [4.792, 7.799, -6.462], [1.617, 5.844, -6.415], [1.578, 7.796, -6.45], [4.807, 5.847, -6.411], [4.796, 2.591, -6.426], [1.589, 2.592, -6.411], [4.782, 0.001, -4.61], [4.784, 8.435, -4.614], [4.785, 5.196, -4.586], [4.786, 3.238, -4.592], [1.592, -0.002, -4.601], [1.59, 8.433, -4.606], [1.597, 5.197, -4.587], [1.592, 3.241, -4.583], [3.188, 7.792, -3.682], [3.188, 5.836, -3.682], [3.188, 2.599, -3.682], [3.188, 0.642, -3.682], [6.377, 7.792, -3.682], [6.377, 5.836, -3.682], [6.377, 2.599, -3.682], [6.377, 0.642, -3.682], [6.377, 0.002, -1.841], [6.377, 8.433, -1.841], [6.377, 5.196, -1.841], [6.377, 3.239, -1.841], [3.188, 0.002, -1.841], [3.188, 8.433, -1.841], [3.188, 5.196, -1.841], [3.188, 3.239, -1.841], [4.783, 7.792, -0.92], [4.783, 5.836, -0.92], [4.783, 2.599, -0.92], [4.783, 0.642, -0.92], [1.594, 7.792, -0.92], [1.594, 5.836, -0.92], [1.594, 2.599, -0.92], [1.594, 0.642, -0.92], [1.594, 0.002, 0.92], [1.594, 8.433, 0.92], [1.594, 5.196, 0.92], [1.594, 3.239, 0.92], [4.783, 0.002, 0.92], [4.783, 8.433, 0.92], [4.783, 5.196, 0.92], [4.783, 3.239, 0.92], [6.377, 7.792, 1.841], [6.377, 5.836, 1.841], [6.377, 2.599, 1.841], [6.377, 0.642, 1.841], [3.188, 7.792, 1.841], [3.188, 5.836, 1.841], [3.188, 2.599, 1.841], [3.188, 0.642, 1.841], [3.188, 0.002, 3.682], [3.188, 8.433, 3.682], [3.188, 5.196, 3.682], [3.188, 3.239, 3.682], [6.377, 0.002, 3.682], [6.377, 8.433, 3.682], [6.377, 5.196, 3.682], [6.377, 3.239, 3.682], [1.601, 7.796, 4.596], [1.601, 5.84, 4.598], [1.598, 2.601, 4.604], [1.598, 0.645, 4.599], [4.774, 7.791, 4.588], [4.78, 5.837, 4.6], [4.778, 2.606, 4.606], [4.78, 0.652, 4.585], [4.771, 10.405, 6.415], [1.623, 5.204, 6.437], [4.778, 5.203, 6.443], [1.606, 10.403, 6.441], [4.753, 8.447, 6.416], [1.61, 8.445, 6.435], [1.605, 3.25, 6.446], [4.765, 3.252, 6.455], [6.36, 7.796, 7.28], [6.368, 0.678, 7.298], [0.017, 5.848, 7.311], [-0.002, 2.624, 7.35], [3.202, 0.658, 7.371], [3.191, 7.802, 7.387], [3.203, 5.847, 7.4], [3.179, 2.616, 7.405], [6.312, 8.489, 9.057], [6.318, 10.422, 9.109], [0.054, 5.209, 9.138], [6.374, 3.272, 9.189], [3.241, 10.415, 9.224], [3.219, 5.222, 9.275], [3.178, 8.468, 9.265], [3.148, 3.271, 9.276], [1.586, 0.642, 9.967], [1.495, 7.856, 10.036], [1.604, 5.93, 10.057], [4.875, 5.891, 10.063], [4.796, 7.867, 10.171], [4.806, 0.714, 10.115], [4.778, 2.651, 10.174], [1.534, 2.62, 10.204], [1.268, 0.108, 11.741], [5.387, 5.616, 11.902], [0.085, 8.403, 12.096], [1.532, 6.007, 12.203], [5.233, 0.549, 12.284], [4.981, 3.332, 12.552], [1.044, 2.32, 12.677], [4.205, 7.476, 12.969], [2.706, 4.043, 12.848], [2.013, 8.296, 13.552], [2.79, 0.23, 13.66], [2.537, 6.264, 14.936], [0.44, 4.484, 14.521], [0.35, 0.849, 14.906], [4.908, 9.648, 14.451], [5.124, 2.78, 15.174], [4.982, 6.044, 15.132], [0.214, 7.956, 15.148], [2.678, 2.638, 14.967], [4.17, 8.11, 16.564], [4.225, 0.736, 16.432], [3.794, 4.452, 16.737], [1.776, 7.722, 17.088], [1.79, 1.183, 16.941], [1.41, 4.528, 16.827], [6.421, 9.685, 17.374], [5.971, 2.94, 17.544], [5.965, 6.059, 17.606], [2.904, 9.711, 18.522], [3.34, 2.817, 18.836], [3.329, 6.138, 18.835], [5.019, 8.117, 18.931], [4.998, 0.866, 18.875], [4.978, 4.472, 19.672], [1.016, 7.769, 19.458], [1.004, 1.265, 19.314], [1.1, 4.453, 19.418], [3.699, 7.978, 20.976], [3.82, 1.111, 21.008], [3.885, 4.436, 22.098], [5.959, 9.732, 21.033], [6.085, 2.843, 21.378], [6.048, 6.103, 21.364], [2.002, 9.838, 20.924], [2.174, 2.927, 21.218], [2.188, 6.015, 21.151]]}}], "notes_on_the_results": {"notes": ["the search could add or remove atoms at the chemical potentials given, as if from a reservoir, and the interface energy includes what that gained; had the two crystals been their only source, with pure elements left over, the same cells would give 1.39 J/m², or less if those elements reacted in turn"]}, "run_times": ["structure search with the learned potential PET-MAD (192 atoms): 941 s on 16 vCPUs (AMD EPYC).", "r²SCAN relaxation in our DFT code (192 atoms): 463 s on 16 vCPUs (AMD EPYC).", "r²SCAN single point in our DFT code (192 atoms): 231 s on 60 vCPUs (AMD EPYC)."]}